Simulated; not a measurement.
{"property": "binding energies and charge levels of a defect pair", "host": "monoclinic HfO₂", "formula": "HfO2", "space_group": "P2_1/c", "defect": "Sc on a site of Hf next to Sn on a site of Hf", "symbol": "Sc_Hf–Sn_Hf", "method": "The defects' values and the gaps are calculated by DFT, and not measured. The main ones are the hybrid HSE06's, with PBE0's and r²SCAN's beside them where those were obtained. The program is the DFT code, a plane-wave PAW code, at 420 eV, with one mean-value k-point in each supercell. In every functional the cell is held at r²SCAN's lattice, and the host's sites and the distances between them are r²SCAN's. At each charge r²SCAN relaxed many starts in the small cell (sites, bonds made or broken, spins and random moves), and the best of those in the main cell. HSE06 then relaxed the best few at the charges that might be stable, with further starts where a carrier might settle on one atom. PBE0, whose gap is wider, relaxed HSE06's lowest states again. Charged cells have Kumagai and Oba's correction (Phys. Rev. B 89, 195205), by our own code, with the static permittivity. Band edges are the perfect crystal's in the same functional, a hybrid's from a coarse mesh plus r²SCAN's change to a fine one, and they aren't shifted to the measured gap. As a check of the size, r²SCAN's lowest structures were relaxed again in the large cell. There is no spin–orbit coupling, dispersion term or vibrational energy. Each run's spin is collinear and fixed. Open shells with no net spin were tried only on dangling bonds in a covalent crystal, or where some moments had turned over by themselves. Holes on separate anions were mostly tried only with parallel spins, so their net spin is undecided.", "known_error": "Against 60 measured levels of pairs, most of them in Si and none a deep one in an oxide, this method's HSE06 missed by 0.09 eV on average and by at most 0.42, so close levels or spins may be in the wrong order, and 14 of the 60 came out metastable or at or beyond a band's edge. Against 18 measured binding energies HSE06 missed by 0.21 eV on average and by at most 0.74, nearly always binding too strongly. Other functionals' values weren't checked against measurements. Levels in wide-gap oxides and nitrides are probably less sure, since they move with the share of exact exchange. The large cell moved about 95% of r²SCAN's levels and bindings by 0.09 eV or less, though it tends to move a layered host's further. Searching 61 defects again, with three times the random moves, found a lower state in HSE06 for 5 of them, by 0.2 to 0.5 eV, and at 7 of 183 stable charges.", "definitions": "The two parts are nearest neighbours of their kinds of site, and an interstitial lies beside its partner or on an atom beside it. A binding energy is the separate parts' energy less the pair's, so it's positive where they attract. At a fixed charge the parts share it in the cheapest way that their counted states allow, which may leave a hole (h⁺) or an electron (e⁻) to the crystal. At a given Fermi level each has its own stable charge, and electrons come and go at that level. A neutral defect is the lowest of its neutral state and its charged ones with their carriers given to the crystal, at the band's edge or self-trapped. Each charge has the lowest sites, shape and spin that were found for it, so a level may join states on unlike sites. Levels are thermodynamic. Stable charges, structures and unlabelled values are HSE06's. A level at or just beyond an edge is of a localised state, and may lie inside the real gap, above all where HSE06's is too narrow. Another functional's values are for the same charges, from its own valence band, and may lie outside its own gap. They're left out where no such state was obtained in it, or its lowest isn't counted. A state isn't counted if a carrier has over 30% of its weight spread on the far half of the atoms, so shallow, hydrogen-like levels are missing, and such a donor or acceptor shows as charged across the gap. Nor is one in which the host breaks down at an extreme charge, by joining its anions with more holes than the parts bring or by further atoms leaving their sites, though most that have a milder charge's shape do count, as do most pairs with v_O at +2. Such states weren't searched in full. A state's energy is its cell's less the perfect cell's, with its electrons exchanged at the valence band's top and no reservoir for its atoms. Its nearest atoms are in Å from its middle. An atom's moment is the spin in its share of the cell, which can be a neighbour's dangling bond's. A small v is a vacancy.", "notes_with_values_in_HSE06_unless_they_name_another_method": ["Some of these results are doubtful; see the notes after them."], "band_gap_eV": {"HSE06": 5.69, "PBE0": 6.45, "r2SCAN": 4.59}, "binding_energies": {"at_fixed_charge": [{"reaction": "Sc_Hf(+1) + Sn_Hf(+1) → Sc_Hf–Sn_Hf(+2)", "doubt": "Undecided, since in HSE06 it would move by -1.1 eV with the rearranged states that aren't counted.", "binding_eV": {"HSE06": -0.02, "PBE0": -0.02}}, {"reaction": "Sc_Hf(0) + Sn_Hf(0) → Sc_Hf–Sn_Hf(0)", "binding_eV": {"HSE06": 0.02, "PBE0": 0.02}}, {"reaction": "Sc_Hf(-1) + Sn_Hf(0) → Sc_Hf–Sn_Hf(-1)", "binding_eV": {"HSE06": 0.03, "PBE0": 0.03, "r2SCAN": 0.02, "r2SCAN_in_the_large_cell": 0.02}}, {"reaction": "Sc_Hf(-1) + Sn_Hf(-2) → Sc_Hf–Sn_Hf(-3)", "binding_eV": {"HSE06": -0.26, "PBE0": -0.26, "r2SCAN": -0.26, "r2SCAN_in_the_large_cell": -0.28}}], "by_fermi_level_in_HSE06": [{"fermi_level": "the host's own trapped hole's", "reaction": "Sc_Hf(+1) + Sn_Hf(+1) → Sc_Hf–Sn_Hf(+2)", "doubt": "Undecided, since in HSE06 it would move by -1.1 eV with the rearranged states that aren't counted.", "binding_eV": {"HSE06": -0.02}}, {"fermi_level": "mid-gap", "reaction": "Sc_Hf(-1) + Sn_Hf(0) → Sc_Hf–Sn_Hf(-1)", "binding_eV": {"HSE06": 0.03}}, {"fermi_level": "the conduction band's bottom", "reaction": "Sc_Hf(-1) + Sn_Hf(-2) → Sc_Hf–Sn_Hf(-3)", "binding_eV": {"HSE06": -0.26}}], "between_neutral_defects_in_HSE06": {"binding_eV": {"HSE06": 0.02}, "with_their_carriers_in_the_crystal": []}, "further_apart_in_r2SCAN": {"charge": -1, "about": "Some pairings beyond nearest neighbours, on the nearest pair's kinds of site, each relaxed once at its spin, with no search. A negative energy means that it's bound more strongly.", "pairings": [{"sites_apart_Å": 4.54, "energy_above_the_nearest_pair_eV": {"r2SCAN": 0.02}}]}}, "stable_charges_in_HSE06": [2, 0, -1, -3], "charge_transition_levels": [{"transition": "(+2/0)", "above_valence_band_eV": {"HSE06": 0.19, "PBE0": 0.57}, "below_conduction_band_in_HSE06_eV": 5.5}, {"transition": "(0/-1)", "above_valence_band_eV": {"HSE06": 0.55, "PBE0": 0.93}, "below_conduction_band_in_HSE06_eV": 5.14}, {"transition": "(-1/-3)", "above_valence_band_eV": {"HSE06": 4.68, "PBE0": 5.08, "r2SCAN": 3.96, "r2SCAN_in_the_large_cell": 3.97}, "below_conduction_band_in_HSE06_eV": 1.0}], "levels_of_metastable_charges_between": [{"transition": "(+2/+1)", "above_valence_band_eV": {"HSE06": 0.23}, "below_conduction_band_in_HSE06_eV": 5.45}, {"transition": "(+1/0)", "above_valence_band_eV": {"HSE06": 0.15}, "below_conduction_band_in_HSE06_eV": 5.54}, {"transition": "(-1/-2)", "above_valence_band_eV": {"HSE06": 4.91, "r2SCAN": 4.16}, "below_conduction_band_in_HSE06_eV": 0.77}, {"transition": "(-2/-3)", "above_valence_band_eV": {"HSE06": 4.45, "r2SCAN": 3.75}, "below_conduction_band_in_HSE06_eV": 1.24}], "parts_alone": {"Sc_Hf": {"stable_charges_in_HSE06": [1, 0, -1], "charge_transition_levels": [{"transition": "(+1/0)", "above_valence_band_eV": {"HSE06": 0.27, "PBE0": 0.65}, "below_conduction_band_in_HSE06_eV": 5.42}, {"transition": "(0/-1)", "above_valence_band_eV": {"HSE06": 0.56, "PBE0": 0.94}, "below_conduction_band_in_HSE06_eV": 5.13}]}, "Sn_Hf": {"stable_charges_in_HSE06": [1, 0, -2], "charge_transition_levels": [{"transition": "(+1/0)", "above_valence_band_eV": {"HSE06": 0.16, "PBE0": 0.54}, "below_conduction_band_in_HSE06_eV": 5.53}, {"transition": "(0/-2)", "above_valence_band_eV": {"HSE06": 4.54, "PBE0": 4.94, "r2SCAN": 3.82, "r2SCAN_in_the_large_cell": 3.82}, "below_conduction_band_in_HSE06_eV": 1.15}], "levels_of_metastable_charges_between": [{"transition": "(0/-1)", "above_valence_band_eV": {"HSE06": 4.76, "PBE0": 5.17, "r2SCAN": 4.01, "r2SCAN_in_the_large_cell": 4.01}, "below_conduction_band_in_HSE06_eV": 0.92}, {"transition": "(-1/-2)", "above_valence_band_eV": {"HSE06": 4.31, "PBE0": 4.71, "r2SCAN": 3.62, "r2SCAN_in_the_large_cell": 3.63}, "below_conduction_band_in_HSE06_eV": 1.37}]}}, "states": [{"method": "HSE06", "charge": 2, "stable_for_fermi_levels_eV": [0.0, 0.19], "net_spin_μB": 1, "structure": "One Sc lies on a 7-fold site of Hf, with 7 O at 2.04 to 2.27 Å. One Sn lies on a 7-fold site of Hf, with 7 O at 2.01 to 2.39 Å. Those two atoms are 3.61 Å apart. Its largest moments, in μB, are 0.82 on O, 0.82 on O, -0.78 on O and 0.13 on O. With opposed moments it may be a broken-symmetry stand-in, in which case the true spin state and the gaps to other spins may differ.", "energy_eV": {"HSE06": 23288.008}, "of_which_Kumagai_Oba_correction_eV": -0.155, "nearest_atoms": ["Sc 0.15 -1.15 -1.39", "Sn -0.15 1.15 1.39", "O 1.60 2.11 1.61", "O 1.48 0.28 -1.98", "O -0.80 2.45 -0.07", "O -0.40 -2.64 -2.75", "O 0.65 0.29 3.13", "O -1.31 -0.04 -0.33", "O -1.22 2.58 2.53", "O -1.66 -0.05 2.26", "O 1.08 -0.39 0.54", "O 1.95 -2.27 -0.98", "O -0.88 -0.09 -2.96", "O -0.78 -2.70 -0.11", "O -3.61 -3.06 1.59"], "next_state_found": {"method": "HSE06", "higher_by_eV": {"HSE06": 0.08}, "net_spin_μB": 1, "structure": "One Sc lies on a 7-fold site of Hf, with 7 O at 2.05 to 2.30 Å. One Sn lies on a 7-fold site of Hf, with 7 O at 2.02 to 2.37 Å. Those two atoms are 3.67 Å apart. Its largest moments, in μB, are 0.87 on O, 0.83 on O and -0.78 on O. With opposed moments it may be a broken-symmetry stand-in, in which case the true spin state and the gaps to other spins may differ."}}, {"method": "HSE06", "charge": 1, "stable_for_fermi_levels_eV": null, "net_spin_μB": 2, "structure": "One Sc lies on a 7-fold site of Hf, with 7 O at 2.04 to 2.34 Å. One Sn lies on a 7-fold site of Hf, with 7 O at 2.03 to 2.36 Å. Those two atoms are 3.86 Å apart. Its largest moments, in μB, are 0.82 on O and 0.78 on O.", "energy_eV": {"HSE06": 23288.239}, "of_which_Kumagai_Oba_correction_eV": -0.132}, {"method": "HSE06", "charge": 0, "stable_for_fermi_levels_eV": [0.19, 0.55], "net_spin_μB": 1, "structure": "One Sc lies on a 7-fold site of Hf, with 7 O at 2.04 to 2.34 Å. One Sn lies on a 7-fold site of Hf, with 7 O at 2.03 to 2.42 Å. Those two atoms are 3.88 Å apart. Its largest moments, in μB, are 0.82 on O.", "energy_eV": {"HSE06": 23288.391}, "of_which_Kumagai_Oba_correction_eV": 0, "nearest_atoms": ["Sc 0.18 1.43 -1.30", "Sn -0.18 -1.43 1.30", "O 1.54 -0.37 1.54", "O 1.97 0.48 -1.10", "O 0.94 -2.95 0.52", "O -0.88 -0.09 -0.12", "O 0.56 -2.13 3.15", "O -1.74 -2.56 2.19", "O -0.46 0.05 -2.78", "O 0.99 2.24 0.50", "O -1.37 2.65 -0.36", "O 1.47 3.01 -2.09", "O -1.27 0.08 2.45", "O -0.88 2.62 -3.02", "O -1.38 -2.57 -0.45"], "next_state_found": {"method": "HSE06", "higher_by_eV": {"HSE06": 0.06}, "net_spin_μB": 1, "structure": "One Sc lies on a 7-fold site of Hf, with 7 O at 2.06 to 2.32 Å. One Sn lies on a 7-fold site of Hf, with 7 O at 2.02 to 2.35 Å. Those two atoms are 3.46 Å apart. Its largest moments, in μB, are 0.82 on O."}}, {"method": "HSE06", "charge": -1, "stable_for_fermi_levels_eV": [0.55, 4.68], "net_spin_μB": 0, "structure": "One Sc lies on a 7-fold site of Hf, with 7 O at 2.05 to 2.34 Å. One Sn lies on a 7-fold site of Hf, with 7 O at 2.03 to 2.42 Å. Those two atoms are 4.00 Å apart.", "energy_eV": {"HSE06": 23288.941}, "of_which_Kumagai_Oba_correction_eV": 0.303, "nearest_atoms": ["Sc 0.22 1.48 -1.32", "Sn -0.22 -1.48 1.32", "O 1.50 -0.44 1.58", "O 0.89 -3.01 0.55", "O 1.93 0.40 -1.04", "O 1.36 3.02 -2.07", "O -0.92 -0.15 -0.09", "O 0.52 -2.18 3.18", "O -1.78 -2.61 2.22", "O 0.94 2.16 0.57", "O -0.49 0.01 -2.76", "O -1.31 0.03 2.48", "O -1.40 2.60 -0.34", "O -0.98 2.57 -3.00", "O -1.43 -2.64 -0.43"], "next_state_found": {"method": "HSE06", "higher_by_eV": {"HSE06": 0.02}, "net_spin_μB": 0, "structure": "One Sn lies on a 7-fold site of Hf, with 7 O at 2.01 to 2.46 Å. One Sc lies on a 7-fold site of Hf, with 7 O at 2.06 to 2.29 Å. Those two atoms are 3.23 Å apart."}}, {"method": "HSE06", "charge": -2, "stable_for_fermi_levels_eV": null, "net_spin_μB": 1, "structure": "One Sc lies on a 7-fold site of Hf, with 7 O at 2.01 to 2.40 Å. One Sn lies on a 7-fold site of Hf, with 7 O at 2.03 to 2.55 Å. Those two atoms are 3.80 Å apart. Its largest moments, in μB, are 0.40 on Sn and 0.10 on O.", "energy_eV": {"HSE06": 23293.855}, "of_which_Kumagai_Oba_correction_eV": 0.759}, {"method": "HSE06", "charge": -3, "stable_for_fermi_levels_eV": [4.68, 5.69], "net_spin_μB": 0, "structure": "One Sc lies on a 7-fold site of Hf, with 7 O at 1.98 to 2.48 Å. One Sn lies on a 7-fold site of Hf, with 7 O at 2.10 to 2.65 Å. Those two atoms are 3.76 Å apart.", "energy_eV": {"HSE06": 23298.305}, "of_which_Kumagai_Oba_correction_eV": 1.382, "nearest_atoms": ["Sc 1.35 -1.28 -0.24", "Sn -1.35 1.28 0.24", "O 0.49 0.31 0.55", "O -0.42 -2.30 -0.49", "O -0.36 3.04 -0.50", "O 0.59 -0.59 -2.13", "O 2.02 -2.72 1.24", "O 2.95 -0.12 -1.20", "O 2.47 -2.83 -1.41", "O -0.74 2.04 2.27", "O 2.67 -0.15 1.54", "O -2.36 -0.30 -1.39", "O -2.82 -0.36 1.53", "O -3.30 2.61 1.38", "O -2.81 2.54 -1.58"], "next_state_found": {"method": "HSE06", "higher_by_eV": {"HSE06": 0.08}, "net_spin_μB": 0, "structure": "One Sc lies on a 7-fold site of Hf, with 7 O at 1.97 to 2.33 Å. One Sn lies on a 7-fold site of Hf, with 7 O at 2.11 to 2.60 Å. Those two atoms are 3.81 Å apart."}}], "search": {"charges_tried": [-5, -4, -3, -2, -1, 0, 1, 2], "r2SCAN_relaxations_in_the_small_cell": 350, "r2SCAN_relaxations_in_the_main_cell": 36, "HSE06_relaxations": 30}, "host_crystal": {"lattice": "relaxed in r²SCAN", "primitive_cell_Å": ["5.1140 0.0000 -0.0063", "0.0000 5.1815 0.0000", "-0.8642 0.0000 5.2243"], "atoms_Å": ["Hf 0.8923 0.2168 1.5230", "Hf 3.3574 4.9648 3.6950", "Hf 3.7896 2.8075 1.0828", "Hf 0.4602 2.3740 4.1351", "O -0.1845 3.8465 2.7241", "O 4.4343 1.3350 2.4938", "O 4.0022 1.2557 5.1060", "O 0.2476 3.9258 0.1120", "O 1.6318 0.8613 3.4243", "O 2.6180 4.3202 1.7937", "O 2.1859 3.4521 4.4058", "O 2.0639 1.7294 0.8121"], "static_permittivity_in_r2SCAN_xx_yy_zz": [19.8, 18.3, 15.0], "supercells": {"small": {"atoms": 96, "nearest_image_Å": 10.6}, "main": {"atoms": 144, "nearest_image_Å": 12.4, "matrix": [[-1, 2, -1], [1, 2, 1], [2, -1, -1]], "k_point": [0.23, -0.23, -0.208]}, "large": {"atoms": 288, "nearest_image_Å": 15.9}}}, "notes_on_the_results": {"notes_with_values_in_HSE06_unless_they_name_another_method": ["Sc_Hf(+1) has a state in which atoms of the host have joined or left their sites to take the further holes, which isn't counted. It would lie under the less positive charges for a Fermi level below 0.90 eV. The state that is given lies 0.98 eV above it.", "Sc_Hf(+2) has a state in which atoms of the host have joined or left their sites to take the further holes, which isn't counted. It would lie under the less positive charges for a Fermi level below 0.68 eV.", "In HSE06 the host traps a hole by itself, 0.10 eV from the band's edge, so a further one that a defect holds no more than 0.05 eV deeper isn't counted."]}, "run_times": ["search of many r²SCAN relaxations, four at a time, in the small cell, 10 runs (96 atoms): 1,352 to 3,385 s each on 16 vCPUs (AMD EPYC, Intel Xeon).", "r²SCAN relaxation, in the main cell, 38 runs: 71 to 550 s each on 8 vCPUs (AMD EPYC, Intel Xeon).", "HSE06 band edges, in the primitive cell (12 atoms): 17 s on 32 vCPUs (AMD EPYC).", "r²SCAN band edges, in the primitive cell, 2 runs (12 atoms): 8 to 42 s each on 32 vCPUs (AMD EPYC).", "HSE06 relaxation, in the main cell, 31 runs: 7 to 67 s each on one H100.", "r²SCAN relaxation, in the large cell: 94 s on 32 vCPUs (AMD EPYC).", "r²SCAN relaxation, in the large cell, 3 runs: 7 to 13 s each on one H100.", "PBE0 relaxation, in the main cell, 5 runs: 6 to 28 s each on one H100.", "PBE0 band edges, in the primitive cell (12 atoms): 15 s on 32 vCPUs (AMD EPYC)."]}